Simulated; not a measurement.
{"formula": "ErFe2Si2", "space_group": "I4/mmm", "property": "surface energy and work function", "of": {"face": "(0 0 1)", "termination": "half a plane of Er, with Si at 1.18 Å beneath it as cut"}, "method": {"name": "r²SCAN on a slab", "program": "our DFT code", "known_error": "In our r²SCAN tests on four faces of Fe and Ni, work functions were 0.25 to 1.0 eV too low, and Fe's mean surface energy matched measurement; other magnets' are untested."}, "notes": ["The slab was started in the crystal's magnetic order, and no other was tried at the face.", "The surface stress is rough: in our test on one face of a metal, it went from 0.8 to 1.9 N/m with the mesh and the thickness.", "The moments are sizes, for each element's outermost atoms, however deep those lie. Each is within a sphere whose radius is about 0.4 of its atom's shortest bond, so a change in that bond at the face changes the value by that alone.", "The cut leaves half of one plane on each side, and a face that ends in a whole plane can have very different values.", "The cut breaks 27.3 Er–Fe (3.23 Å), 27.3 Er–Si (2.95 Å) and 6.8 Si–Si (2.36 Å) bonds per nm², for the two new faces together.", "The slab is bare and stoichiometric. A learned potential (PET-OMat) chose its cut and starting positions, from which r²SCAN relaxed it. A reconstruction may have been missed, and no other thickness was tried.", "The remaining notes are on the crystal's structure and ground state.", "Er is calculated as trivalent, with its 4f electrons held in the core, so their moment and levels are left out. Its PAW file is pslibrary's, regenerated with an added f projector that was set by agreement with VASP.", "r²SCAN can give a metal moments that are too large, or that the real one lacks, and can choose the wrong order."], "values": {"surface_energy_J_per_m2": 2.19, "work_function_eV": 2.68, "tensile_surface_stress_averaged_over_directions_N_per_m": 1.8, "outer_atoms_move_out_from_slab_middle_A": {"Er": -0.28}, "moment_within_spheres_of_topmost_atoms_μB": {"Fe": 2.51}, "their_moment_within_spheres_in_the_crystal_μB": {"Fe": 2.57}}, "structure": {"cell": {"a": 3.83, "c": 10.421}, "sites": [["Er", "2a", 0, 0, 0], ["Fe", "4d", 0, 0.5, 0.25], ["Si", "4e", 0, 0, 0.3867]], "relaxed_in": "r²SCAN", "starting_structure": "a calculated one from the Materials Project", "slab": {"atoms": 30, "thickness_A": 15.6, "surface_cell": {"a": 5.42, "b": 5.42, "gamma": 90.0}}}, "ground_state": {"method": "r²SCAN", "program": "our DFT code", "energy_above_hull_meV_per_atom": 0, "magnetic_order_without_4f_moments": "ferromagnetic"}, "notes_on_the_results": {"notes": ["Another cut of this face gives 2.05 J/m², as the mean of its two sides."]}, "run_times": {"this_property": ["The learned potential PET-OMat, first guess at the structure, which DFT may not use (5 atoms): 10 s on 4 vCPUs (AMD EPYC).", "The learned potential PET-OMat, screening and relaxations of candidate slabs, 3 runs (at most 96 atoms): from 39 s (1 face) to 1.8 min (12 faces) on 16 vCPUs (AMD EPYC), summing to 3.6 min.", "Our DFT code, r²SCAN relaxation in a fixed cell, 5 runs (spin-polarised, cell with vacuum): from 35 s (15 atoms, 100 k-points, 5 steps) to 3.3 min (30 atoms, 40 k-points, 6 steps) on 16 vCPUs (AMD EPYC), summing to 8.2 min.", "Our DFT code, r²SCAN single point, 9 runs (spin-polarised): from 32 s (10 atoms, 1,425 k-points) to 2.7 min (15 atoms, 225 k-points, cell with vacuum) on 16 vCPUs (AMD EPYC), summing to 12 min.", "Our DFT code, r²SCAN single point (5 atoms, 2,730 k-points, spin-polarised): 2.3 min on 4 vCPUs (AMD EPYC).", "Together these used 6.4 vCPU-hours.", "These runs were for 5 cuts of its faces together."]}}